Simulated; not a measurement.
{"formula": "Pt7Ag3", "space_group": "Amm2", "property": "relaxed structure and formation energy", "method": {"name": "r²SCAN", "program": "dft", "known_error": "On alloys and other crystals with few anions or none in our tests, it missed measured formation enthalpies by 0.05 eV per atom and volumes by 1.5% on average. Its competing phases and elements may have used any of our builds. Put on one zero, their energies agreed within 0.13 meV per atom in nine of ten, but about one magnetic run in fifty ended in another state."}, "notes": ["A learned potential took the relaxation's first steps, and DFT finished it. No distortion of lower symmetry was looked for, except any that an order of spins or orbitals brings, so the crystal may be unstable against one.", "The hull is built from a list of measured and predicted phases of these elements, in the same method. Most of those were relaxed by a learned potential and then loosely by DFT, which in a few left the potential's cell as it was.", "In our tests the cohesive energies of 22 transition metals missed by 0.4 eV per atom on average, and a compound carries its elements' errors in proportion.", "The states at the Fermi level are averaged over about 0.1 eV.", "A label such as Pt1 counts that element's sites, in the structure's order.", "The formation energy is relative to fcc Pt and fcc Ag.", "Our list of phases has no other structure of this formula, so none was compared."], "values": {"formation_energy_eV_per_atom": 0.024, "energy_above_hull_meV_per_atom": 73, "cohesive_energy_eV_per_atom": 4.81, "band_gap_eV": 0.0, "states_at_fermi_level_per_eV_per_atom": 0.98, "unenhanced_sommerfeld_coefficient_mJ_per_K2_per_mol_of_atoms": 2.3, "density_g_per_cm3": 17.81, "volume_Å3_per_atom": 15.75, "magnetic_order": "none", "kind_of_order_is_decided_in_this_method": false, "formation_energy_with_spin_orbit_eV_per_atom": 0.032, "band_gap_with_spin_orbit_eV": 0.0, "states_at_fermi_level_with_spin_orbit_per_eV_per_atom": 0.92, "dimensions_of_bonding": 3, "is_polar": true, "nearest_neighbours_Å": {"Pt–Pt": 2.75, "Ag–Ag": 2.8, "Pt–Ag": 2.8}, "neighbours": {"Pt1 and Pt6": "6 Pt at 2.77 to 2.86 Å and 6 Ag at 2.82 to 2.85 Å [cuboctahedron]", "Pt2, Pt4, Pt5 and Pt7": "10 Pt at 2.75 to 2.83 Å and 2 Ag at 2.81 to 2.84 Å [cuboctahedron]", "Pt3": "8 Ag (4 at 2.80 and 4 at 2.82 Å) and 4 Pt (2 at 2.82 and 2 at 2.86 Å) [cuboctahedron]", "Ag1 and Ag2": "2 Ag at 2.80 to 2.81 Å and 10 Pt at 2.80 to 2.84 Å [cuboctahedron]", "Ag3": "4 Ag (2 at 2.80 and 2 at 2.81 Å) and 8 Pt (4 at 2.82, 2 at 2.83 and 2 at 2.85 Å) [cuboctahedron]"}, "lowest_mixture_of_other_formulas": [{"formula": "PtAg", "space_group": "R-3m", "share_of_atoms": 0.6, "formation_energy_eV_per_atom": -0.082, "structure_is_from": "the Materials Project"}, {"formula": "Pt", "share_of_atoms": 0.4}], "energy_above_that_mixture_meV_per_atom": 73}, "structure": {"cell": {"a": 4.01, "b": 3.976, "c": 19.75}, "sites": [["Pt", "2a", 0, 0, 0], ["Pt", "2a", 0, 0, 0.1967], ["Pt", "2a", 0, 0, 0.399], ["Pt", "2a", 0, 0, 0.5974], ["Pt", "2b", 0.5, 0, 0.101], ["Pt", "2b", 0.5, 0, 0.2955], ["Pt", "2b", 0.5, 0, 0.6979], ["Ag", "2a", 0, 0, 0.7989], ["Ag", "2b", 0.5, 0, 0.498], ["Ag", "2b", 0.5, 0, 0.8977]], "relaxed_in": "r²SCAN", "before_relaxation": {"source": "a calculated one from the Alexandria database", "space_group": "Amm2", "cell": {"a": 4.04, "b": 4.023, "c": 19.894}, "sites": [["Pt", "2a", 0, 0, 0], ["Pt", "2a", 0, 0, 0.1963], ["Pt", "2a", 0, 0, 0.3987], ["Pt", "2a", 0, 0, 0.5975], ["Pt", "2b", 0.5, 0, 0.101], ["Pt", "2b", 0.5, 0, 0.2952], ["Pt", "2b", 0.5, 0, 0.6973], ["Ag", "2a", 0, 0, 0.7983], ["Ag", "2b", 0.5, 0, 0.4981], ["Ag", "2b", 0.5, 0, 0.8976]]}}, "notes_on_the_results": {"notes": ["The values with spin–orbit coupling rest on a further run, with no atom moved. All the others leave it out. The coupling's change in the states at the Fermi level is only rough, above all near a band's edge, since its tetrahedra aren't corrected for the bands' curvature.", "Spin–orbit coupling's change in the crystal's energy is from a second pair of runs, with it and without it, on a k-mesh about twice as fine as usual for those. On the usual one, the run without it missed the ground state's energy by 16 meV per atom, and on the finer one by 1. The coupling's change in the formation energy differs by 5 meV per atom between the two meshes, and no finer one was tried. Its other changes are from the first pair.", "No state is clearly lower than this one, of those found from 11 collinear starts. With the full k-points, and relaxed only where that promised a gain, this state lies 0.1 meV per magnetic atom above parallel spins. That is so slight that the simpler state is shown by convention. The atoms that count as magnetic here are 3/7 of the Pt."]}, "run_times": {"relaxation_and_ground_state": ["The learned potential PET-MAD, first guess at the structure, which DFT may not use (10 atoms): 11 s on 4 vCPUs (AMD EPYC).", "r²SCAN single point, 19 runs (10 atoms): from 31 s (200 k-points, light settings) to 88 s (560 k-points) on 4 vCPUs (Intel Xeon), summing to 19 min.", "r²SCAN single point, 4 runs (spin-polarised): from 52 s (10 atoms, 560 k-points) to 68 s (20 atoms, 100 k-points, light settings) on 16 vCPUs (Intel Xeon), summing to 4.1 min.", "r²SCAN relaxation (10 atoms, 240 k-points, 5 steps): 10 s on 16 vCPUs (AMD EPYC).", "r²SCAN single point with band energies (10 atoms, 280 k-points, bands at 239 k-points): 33 s on 16 vCPUs (Intel Xeon).", "r²SCAN single point with density of states (10 atoms, 100 k-points, 800-point k-mesh for the density of states): 42 s on 4 vCPUs (Intel Xeon).", "r²SCAN+SOC single point with density of states (10 atoms, 100 k-points, 800-point k-mesh for the density of states): 61 s on 16 vCPUs (Intel Xeon).", "r²SCAN single point with density of states (10 atoms, 800 k-points): 3.7 min on 4 vCPUs (Intel Xeon).", "r²SCAN+SOC single point with density of states (10 atoms, 800 k-points): 11 min on 16 vCPUs (Intel Xeon).", "Together these used 6.0 vCPU-hours."]}}